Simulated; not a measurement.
{"formula": "Ti2CuIn", "space_group": "P4/mmm", "property": "magnetic ground state among collinear orders", "method": {"name": "r²SCAN", "program": "dft", "known_error": "On metals with no moment on V to Ni or in an f shell in our tests, it told rightly whether a magnet has a net moment or is an antiferromagnet in 4 of 7, gave moments to 7 of 18 that have no magnetic order, and made weak magnets' moments several times too large. Its competing phases and elements may have used any of our builds. Put on one zero, their energies agreed within 0.13 meV per atom in nine of ten, but about one magnetic run in fifty ended in another state."}, "notes": ["The moments are spins alone, and a site's is that within a sphere whose radius is about 0.4 of its atom's shortest bond.", "r²SCAN can give a metal moments that are too large, or that the real one lacks, and can choose the wrong order."], "caution": "Some of these results are doubtful; see the notes after them.", "structure": {"cell": {"a": 2.889, "c": 8.019}, "sites": [["Ti", "2g", 0, 0, 0.2175], ["Cu", "1c", 0.5, 0.5, 0], ["In", "1d", 0.5, 0.5, 0.5]], "relaxed_in": "r²SCAN", "starting_structure": "a calculated one from the Alexandria database"}, "values": {"magnetic_order": "antiferromagnetic", "kind_of_order_is_decided_in_this_method": true, "net_moment_μB_per_formula_unit": 0.0, "site_moments_μB": {"Ti": [0.75, -0.75], "Cu": [0.08, -0.08]}, "list_of_orders": [{"order": "the ground state's order (spins opposed in none of the Ti–Ti pairs at 2.89 Å, none at 3.49 Å and 1/5 at 4.53 Å)", "energy_meV_per_magnetic_atom": -9.6}, {"order": "parallel spins", "energy_meV_per_magnetic_atom": 0}, {"order": "spins opposed in none of the Ti–Ti pairs at 2.89 Å, all at 3.49 Å and all at 4.53 Å", "energy_meV_per_magnetic_atom": 16.8}, {"order": "spins opposed in none of the Ti–Ti pairs at 2.89 Å, all at 3.49 Å and 4/5 at 4.53 Å", "energy_meV_per_magnetic_atom": 19.3}]}, "ground_state": {"method": "r²SCAN", "program": "dft", "energy_above_hull_meV_per_atom": 50}, "notes_on_the_results": {"notes": ["By their coarse meshes of k-points, the list's energies can be several meV off.", "Another structure of this formula, one from Alexandria in space group I4/mmm, lies 13 meV per atom below the crystal.", "Spins are parallel out to 4.09 Å, and opposed in 1/5 of the Ti–Ti pairs at 4.53 Å and in half at 5.37 Å. The spins form (001) layers 3.5 to 4.5 Å apart, two up and two down.", "This is the lowest state found from 13 collinear starts. The list's distances and energies, per Ti, are from rougher runs with fewer k-points, on the structure relaxed from parallel spins. With the full k-points, and relaxed only where that promised a gain, this state lies 10.6 meV per Ti below parallel spins. Relaxing this order promised next to no gain, so its structure is the one to which the parallel start relaxed. The list leaves out further states, from +45 up."]}}